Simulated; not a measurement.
{"formula": "SbSe2", "space_group": "C2/m", "property": "point defect", "of": {"defect": "F on Se's site", "site": ["Se", "4i", 0.3463, 0, 0.3961]}, "method": {"name": "r²SCAN+rVV10 supercell at one k-point, searched from several starting structures in PBEsol, corrected for its size, and set against HSE06's band edges", "program": "VASP 6.6.1, with our DFT code for the band edges and the permittivity, and pydefect 0.10.1 for the correction"}, "notes": ["Charges from +1 to −1 were calculated, in a supercell of 48 atoms whose images lie 11.3 Å apart. There, at one mean-value k-point, away from Γ, VASP relaxed 13 defect structures with PBEsol, and then, with r²SCAN+rVV10, the best at each charge that the defect held. A relaxation stops, often at its first step in the second functional, once it is predicted to gain under 4 meV more in the first or 8 meV in the second, and that gain is counted. One that runs out of steps may have up to 50 meV left. The size correction (after Kumagai and Oba) uses a static permittivity of 9 to over 200 by axis. Of two sites it is on the one that is lowest at a charge of +1, by 0.46 eV in PBEsol. Its other charges were started only there, and on another site its levels may differ.", "F₂ is taken as no richer than at 1000 K and 1 bar, and all else is at 0 K.", "Only the nearest neighbours are listed, so longer bonds may be left out.", "The remaining notes are on the crystal's structure and ground state.", "Without spin–orbit coupling, a narrow gap in r²SCAN+rVV10 of a compound of Sb, Te, Hg or Tl can be too wide as well as too narrow."], "caution": "The crystal's structure or ground state is in some doubt; see the notes after the results.", "values": {"host_band_gap_eV": 1.21, "stable_charges": [1, -1], "transition_levels": [{"charges": "+1/-1", "above_valence_band_eV": 1.06, "below_conduction_band_eV": 0.15}], "formation_energy_with_fermi_level_at_valence_band_top_eV": {"+1": 0.06, "-1": 2.18}, "formation_energy_with_fermi_level_in_mid_gap_eV": 0.67, "growth_for_these_energies": {"favours_the_defect": "most", "chemical_potentials_from_elements_at_0_K_eV": {"F": -3.11, "Se": 0.0}, "in_equilibrium_with": ["the phases into which the crystal would decompose, in its place", "elemental Se", "solid Sb₂Se₃ from the Materials Project", "solid SbF₃ from the Materials Project"]}}, "structure": {"cell": {"a": 11.287, "b": 4.031, "c": 7.951, "beta": 109.73}, "sites": [["Sb", "4i", 0.1056, 0, 0.3264], ["Se", "4i", 0.3463, 0, 0.3961], ["Se", "4i", 0.389, 0, 0.927]], "relaxed_in": "r²SCAN+rVV10", "starting_structure": "a calculated one from the Alexandria database"}, "ground_state": {"method": "r²SCAN+rVV10", "program": "our DFT code", "energy_above_hull_meV_per_atom": 10, "magnetic_order": "none"}, "notes_on_the_results": {"notes": ["Aligned by the mean electrostatic potential, HSE06's valence-band top lies 0.18 eV below r²SCAN+rVV10's, and its conduction-band bottom 0.14 eV above r²SCAN+rVV10's, whose gap is 0.89 eV with the supercell's settings. These values leave out spin–orbit coupling, which narrows the ground state's gap by 0.07 eV. Unless it is said below, a deep level stays put while those edges move, so its depth changes by that edge's shift.", "The level (+1/−1) takes more than one electron at once (negative U), and there the charge 0 lies 0.15 eV higher by a hydrogen-like estimate.", "At a charge of +1, it has 3 Sb at 2.01 to 3.01 Å, where Se had 3 Sb at 2.58 to 2.90 Å, and lies 0.7 Å off the site. At a charge of −1, it has 2 Sb at 2.07 to 2.98 Å, where Se had 3 Sb at 2.58 to 2.90 Å (of which 1 Sb is now 3.15 Å away), and lies 1.3 Å off the site.", "These energies put the crystal 9 meV per atom above its competing phases of other formulas, which is within the functional's error, so it is taken as level with them, which narrows the chemical potentials' range or fixes them.", "The remaining notes are on the crystal's structure and ground state.", "The crystal lies 10 meV per atom above another structure of this formula, one built by analogy with a form of BiSe₂, in space group C2/m too but with its atoms arranged differently."], "on_the_method": {"known_error": "Twenty donors' levels were 0.15 eV from measured ones on average, but the seven deeper than 0.1 eV were 0.4 off and the worst 1.4; formation energies were 0.5 eV off for Schottky and Frenkel pairs, nearly all in halides, and a like calculation of neutral oxygen vacancies was 0.8 eV off."}}, "run_times": {"this_property": ["Our DFT code, r²SCAN single point, 2 runs (6 atoms): 6 s (60 k-points) and 11 s (240 k-points) on 4 vCPUs (AMD EPYC).", "Our DFT code, r²SCAN single point with band energies, 5 runs (6 atoms, 60 k-points): from 6 s (bands at 11 k-points) to 11 s (bands at 114 k-points) on 4 vCPUs (AMD EPYC), summing to 42 s.", "Our DFT code, HSE06 single point with band energies (6 atoms, 108 k-points, bands at 7 k-points): 2.0 min on 16 vCPUs (AMD EPYC).", "Our DFT code, r²SCAN single point with band energies (6 atoms, 144 k-points, bands at 4 k-points): 7 s on 4 vCPUs (AMD EPYC).", "Our DFT code, r²SCAN DFPT Γ-point phonons, permittivity and Born charges with their ground state (6 atoms, 144 k-points, 450-point k-mesh for the density and further k-points of its own for the field's response): 95 s on 16 vCPUs (AMD EPYC).", "Our DFT code, r²SCAN DFPT Γ-point phonons with their ground state (6 atoms, 576 k-points): 47 s on 16 vCPUs (AMD EPYC).", "pydefect, finite-size charge corrections, 12 runs: 3 to 4 s each on 4 vCPUs (AMD EPYC), summing to 40 s.", "Its runs, timed or not, include those on the perfect crystal, and any on an element, but not those behind its hull of competing phases."]}}